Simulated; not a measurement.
{"formula": "Gd3OSF5", "space_group": "Pm", "property": "electric field gradients and quadrupole couplings", "method": {"name": "r²SCAN", "program": "dft", "known_error": "In our tests on 74 crystals, none a known magnet or with a U, 83 quadrupole couplings lay typically 10% from the measured ones, but small ones can be far off, and in four salts with nearly degenerate d orbitals Fe's Mössbauer splittings were mostly 1.6 to 3 times too large."}, "notes": ["The gradients are for atoms at rest. Vzz is the tensor's principal value of largest size. A coupling is the size of eQVzz/h, for the isotope's tabulated quadrupole moment Q (Stone, IAEA, INDC(NDS)-0833, 2021). A site's number counts its element's sites in the structure's order.", "Spin–orbit coupling is left out, which can move the gradients at and beside Gd. In our tests it moved some heavy elements' by next to nothing, and Bi's in Bi₂Se₃ by over half.", "The gradients are those of the magnetic state, whose order, uneven filling of the orbitals or slight distortion can give a site a gradient or an asymmetry that the structure's symmetry forbids. Where it makes a site's atoms differ, the largest is given. An NQR line leaves out the hyperfine field of that order, which would split it.", "The remaining notes are on the crystal's structure and ground state.", "The gap of a halide in r²SCAN is typically 25 to 35% too narrow, by our tests.", "r²SCAN can choose the wrong magnetic order, or give one to a crystal that really has none."], "caution": "Some of these results are doubtful; see the notes after them.", "structure": {"cell": {"a": 9.454, "b": 3.724, "c": 9.509, "beta": 119.56}, "sites": [["Gd", "1a", 0, 0, 0], ["Gd", "1a", 0.1671, 0, 0.6868], ["Gd", "1a", 0.4516, 0, 0.1384], ["Gd", "1b", 0.2725, 0.5, 0.3755], ["Gd", "1b", 0.5725, 0.5, 0.868], ["Gd", "1b", 0.7455, 0.5, 0.5573], ["O", "1a", 0.251, 0, 0.2196], ["O", "1a", 0.4321, 0, 0.8842], ["S", "1a", 0.539, 0, 0.6039], ["S", "1b", 0.1952, 0.5, 0.9337], ["F", "1a", 0.1429, 0, 0.4336], ["F", "1a", 0.7102, 0, 0.3917], ["F", "1a", 0.7551, 0, 0.9977], ["F", "1a", 0.9152, 0, 0.7054], ["F", "1b", 0.0123, 0.5, 0.1534], ["F", "1b", 0.2983, 0.5, 0.6458], ["F", "1b", 0.4906, 0.5, 0.3184], ["F", "1b", 0.5969, 0.5, 0.1224], ["F", "1b", 0.8235, 0.5, 0.8397], ["F", "1b", 0.9892, 0.5, 0.5559]], "relaxed_in": "r²SCAN", "starting_structure": "a calculated one from the Materials Project"}, "values": {"sites": {"Gd1": {"Vzz_1e21_V_per_m2": -13.5, "asymmetry": 0.46, "isotope": "155Gd", "quadrupole_coupling_size_MHz": 415, "highest_NQR_line_MHz": 215}, "Gd2": {"Vzz_1e21_V_per_m2": -8.41, "asymmetry": 0.07, "isotope": "155Gd", "quadrupole_coupling_size_MHz": 258, "highest_NQR_line_MHz": 129}, "Gd3": {"Vzz_1e21_V_per_m2": -15.0, "asymmetry": 0.21, "isotope": "155Gd", "quadrupole_coupling_size_MHz": 460, "highest_NQR_line_MHz": 232}, "Gd4": {"Vzz_1e21_V_per_m2": -12.2, "asymmetry": 0.93, "isotope": "155Gd", "quadrupole_coupling_size_MHz": 374, "highest_NQR_line_MHz": 213}, "Gd5": {"Vzz_1e21_V_per_m2": -12.9, "asymmetry": 0.75, "isotope": "155Gd", "quadrupole_coupling_size_MHz": 397, "highest_NQR_line_MHz": 216}, "Gd6": {"Vzz_1e21_V_per_m2": 5.3, "asymmetry": 0.44, "isotope": "155Gd", "quadrupole_coupling_size_MHz": 163, "highest_NQR_line_MHz": 84.0}, "O1": {"Vzz_1e21_V_per_m2": 0.61, "asymmetry": 0.15, "Vzz_axis": "along c", "isotope": "17O", "quadrupole_coupling_size_MHz": 0.379, "highest_NQR_line_MHz": 0.113}, "O2": {"Vzz_1e21_V_per_m2": 0.77, "asymmetry": 0.3, "Vzz_axis": "at 67° to its shortest bond (to Gd)", "isotope": "17O", "quadrupole_coupling_size_MHz": 0.475, "highest_NQR_line_MHz": 0.14}, "S1": {"Vzz_1e21_V_per_m2": 2.68, "asymmetry": 0.31, "isotope": "33S", "quadrupole_coupling_size_MHz": 4.5, "highest_NQR_line_MHz": 2.28}, "S2": {"Vzz_1e21_V_per_m2": 2.29, "asymmetry": 0.35, "isotope": "33S", "quadrupole_coupling_size_MHz": 3.83, "highest_NQR_line_MHz": 1.96}, "F1": {"Vzz_1e21_V_per_m2": -2.69, "asymmetry": 0.35}, "F2": {"Vzz_1e21_V_per_m2": -3.48, "asymmetry": 0.14}, "F3": {"Vzz_1e21_V_per_m2": -3.05, "asymmetry": 0.24}, "F4": {"Vzz_1e21_V_per_m2": 1.48, "asymmetry": 0.12}, "F5": {"Vzz_1e21_V_per_m2": -2.19, "asymmetry": 0.04}, "F6": {"Vzz_1e21_V_per_m2": 1.44, "asymmetry": 0.44}, "F7": {"Vzz_1e21_V_per_m2": 2.06, "asymmetry": 0.52}, "F8": {"Vzz_1e21_V_per_m2": -2.05, "asymmetry": 0.12}, "F9": {"Vzz_1e21_V_per_m2": 1.67, "asymmetry": 0.76}, "F10": {"Vzz_1e21_V_per_m2": -3.37, "asymmetry": 0.53}}}, "ground_state": {"method": "r²SCAN", "program": "dft", "energy_above_hull_meV_per_atom": 1, "magnetic_order": "antiferromagnetic", "kind_of_order_is_decided_in_this_method": false}, "notes_on_the_results": {"notes": ["By Löwdin's projections, O1's p orbital along the axis of Vzz holds 1.65 electrons, and the two across it 1.67 each on average; O2's p orbital along the axis of Vzz holds 1.65 electrons, and the two across it 1.67 each on average. These counts move charge from anions to cations, so they compare only between sites with like neighbours, and to about 0.03 electron. In our tests an imbalance of under 0.2 electron followed the gradient poorly.", "The gradient at Gd1, Gd2, Gd3, Gd4, Gd5 and Gd6 is less sure than the known error says: in our tests on three metals, Gd's was 0.4 to 1.6 times the measured one.", "Where the asymmetry is near 1, Vzz's sign and axis say little.", "The remaining notes are on the crystal's structure and ground state.", "The magnetic order is undecided, since the lowest states are too close to rank with confidence.", "The gap depends on the order: in r²SCAN and on the same k-points, another state, with a net moment of 7.0 μB per formula unit, has a gap that is 0.07 eV narrower."]}, "run_times": {"this_property": ["r²SCAN single point with electric field gradients (40 atoms, 72 k-points, spin-polarised): 6.8 min on 16 vCPUs (Intel Xeon).", "r²SCAN single point (40 atoms, 72 k-points, spin-polarised): 5.0 min on 16 vCPUs (Intel Xeon).", "Together these used 3.1 vCPU-hours."]}}